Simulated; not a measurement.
{"formula": "C14H10ClNO2", "space_group": "Cc", "property": "effective masses", "method": {"name": "r²SCAN+rVV10 without spin–orbit coupling or phonons, as the bare bands' conductivity masses, averaged over each edge's carriers at 300 K", "program": "The DFT code and BoltzTraP2 26.3.1"}, "notes": ["A carrier's mass is the harmonic mean over directions.", "The distance to the next band is the least at one k-point, among the states within 0.1 eV of the edge.", "A density-of-states mass gives the effective density of states at 300 K, and can lie under the conductivity mass where a band isn't parabolic.", "Values are capped at 50 mₑ. A heavier mass is only rough, and the interpolation's noise can make it far too light.", "Coordinates of k are in the reciprocal axes of the conventional cell.", "The remaining notes are on the crystal's structure and ground state.", "In a crystal of molecules, the gap in r²SCAN+rVV10 was typically 35 to 45% narrower than by G₀W₀ in our tests."], "values": {"electron_mass_mₑ": 16, "electron_masses_by_direction_mₑ": {"at 3° from the normal to the bc plane": 6.2, "at 3° from c": 35, "along b": "over 50"}, "electron_density_of_states_mass_mₑ": 11, "effective_density_of_conduction_states_at_300_K_per_cm3": 9.6e+20, "conduction_bottom_at": "zone-boundary point k = (0, 1, 0)", "distance_to_the_next_conduction_band_eV": 0.0, "hole_mass_mₑ": 28, "hole_masses_by_direction_mₑ": {"at 6° from [10−1]": 12, "at 13° from [101]": "over 50", "along b": "over 50"}, "hole_density_of_states_mass_mₑ": 16, "effective_density_of_valence_states_at_300_K_per_cm3": 1.6e+21, "valence_top_at": "zone-boundary point k = (0.5, 0.5, −0.5)", "distance_to_the_next_valence_band_eV": 0.0}, "structure": {"cell": {"a": 9.196, "b": 22.245, "c": 6.911, "beta": 124.13}, "sites": [["C", "4a", 0, 0.0019, 0], ["C", "4a", 0.0026, 0.0641, 0.9892], ["C", "4a", 0.1443, 0.2727, 0.0394], ["C", "4a", 0.151, 0.324, 0.7398], ["C", "4a", 0.172, 0.0212, 0.5693], ["C", "4a", 0.1786, 0.084, 0.0475], ["C", "4a", 0.2011, 0.4961, 0.3734], ["C", "4a", 0.2033, 0.4334, 0.3626], ["C", "4a", 0.2238, 0.2822, 0.9204], ["C", "4a", 0.3505, 0.4705, 0.9433], ["C", "4a", 0.3547, 0.4023, 0.4217], ["C", "4a", 0.4205, 0.1523, 0.2981], ["C", "4a", 0.4963, 0.1949, 0.4795], ["C", "4a", 0.502, 0.1435, 0.1794], ["H", "4a", 0.0807, 0.4815, 0.8252], ["H", "4a", 0.0836, 0.4089, 0.3055], ["H", "4a", 0.1729, 0.1025, 0.8967], ["H", "4a", 0.1947, 0.24, 0.1783], ["H", "4a", 0.2109, 0.3318, 0.6446], ["H", "4a", 0.2496, 0.1163, 0.3692], ["H", "4a", 0.3412, 0.2573, 0.9701], ["H", "4a", 0.3504, 0.4219, 0.9508], ["H", "4a", 0.3553, 0.3536, 0.4111], ["H", "4a", 0.4486, 0.1108, 0.0391], ["O", "4a", 0.2239, 0.0728, 0.6009], ["O", "4a", 0.2748, 0.0255, 0.0942], ["N", "4a", 0.2672, 0.1233, 0.2383], ["Cl", "4a", 0.399, 0.2085, 0.6307]], "relaxed_in": "r²SCAN+rVV10", "starting_structure": "a measured one from the Crystallography Open Database"}, "ground_state": {"method": "r²SCAN+rVV10", "program": "dft", "energy_above_hull_meV_per_atom": 254, "magnetic_order": "none"}, "notes_on_the_results": {"notes": ["Electrons, whose edge lies at the zone-boundary point k = (0, 1, 0): 6.16 mₑ at 3° from the normal to the bc plane, 35.0 at 3° from c and 970 along b, with a harmonic mean of 15.6. Their density-of-states mass, with all bands and valleys, is 11.3 mₑ. At the edge's own wavevector, the next band lies 0.08 eV higher. Among the states within 0.1 eV of the edge, that vertical distance falls to zero.", "Holes, whose edge lies at the zone-boundary point k = (0.5, 0.5, −0.5): 12.1 mₑ at 6° from [10−1], 54 at 13° from [101] and 260 along b, with a harmonic mean of 28.5. Their density-of-states mass, with all bands and valleys, is 15.9 mₑ. At the edge's own wavevector, the next band lies 0.07 eV lower. Among the states within 0.1 eV of the edge, that vertical distance falls to zero.", "The remaining notes are on the crystal's structure and ground state.", "Its volume ends 6% smaller than in the measured structure from which it began. The calculation leaves out thermal and zero-point expansion."], "on_the_method": {"known_error": "We have no test on crystals of molecules or on bands as narrow as its electrons' and holes', whose masses depend strongly on the functional, and whose real carriers often hop as small polarons."}}, "run_times": {"this_property": ["r²SCAN+rVV10 single point with band energies, 5 runs (56 atoms, 20 k-points): from 14 s (bands at 32 k-points) to 3.4 min (bands at 320 k-points) on 16 vCPUs, summing to 6.3 min.", "BoltzTraP2, band interpolation and Boltzmann transport (56 atoms, 4 bands, 157 irreducible k-points): 3 s on 4 vCPUs (AMD EPYC).", "Together these used 1.7 vCPU-hours."]}}